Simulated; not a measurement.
{"series": "Guests making the same hops into vacancies of amorphous Ta₃₉Al₁₄N₄₇, in which only the guest changes", "guest": "Au", "host": "amorphous Ta₃₉Al₁₄N₄₇", "what": "One Au atom on a site of Ta, hopping into a vacancy of that site's element beside it. A real glass needn't diffuse by vacancies, which can close up, above all when it's warm.", "method": "Plane-wave PAW DFT in our DFT code, in neutral cells at the host's own lattice, with a Gaussian smearing of 0.1 eV and no vibrational terms. r²SCAN relaxed the atoms to about 0.025 eV/Å, and ran climbing-image elastic bands to 0.06, at the one k-point (¼, ¼, ¼) and without the program's default test that a top has only one unstable direction. Its energies are single points with a search for lower electronic states, on a shifted 2×2×2 mesh, with a smooth cutoff centred on 510 eV, and are extrapolated to no smearing. PBEsol and RPBE have the same structures, scaled to the host's volume in that functional, with no relaxation or search of their own, so a very low barrier can come out negative. They start from r²SCAN's state, or for a foreign guest from V to Ni afresh, with a moment on it.", "search": "The learned potential PET-MAD-S 1.6 tried 24 random vacancies, each with up to three of its nearest like atoms. 22 stayed open at both ends of a hop with a barrier, and each took its easiest such hop. r²SCAN ran 12 of them for the host's own atom, and these are among those that it confirmed. So they aren't a fair sample of all its sites, and probably favour that atom over a guest. A guest starts from that atom's band. The potential also relaxed three bowed paths for it, and r²SCAN ran the lowest that went another way, if that was about as low. Other neighbours' hops, and the vacancy's way back round the guest, weren't tried.", "definitions": "The substitution energy is that of exchanging a host atom for the guest, with both elements as reservoirs. It and the binding count from any lower state to which the host relaxed once its atom was put back (host_settled_by_eV). A vacancy's formation energy is against its own element too. The binding is positive where the guest makes the vacancy cheaper to form. The barrier is the path's top over its start. The activation over the host's own atom is the guest's barrier, less that atom's on the same hop and less the binding. An element's reference is its crystal, relaxed in each functional: face-centred cubic Au; body-centred cubic Ta. A rate is (kT/h) exp(−barrier/kT), with that prefactor assumed, for a guest that is already at the start. It ignores the hop back, and so is no rate of diffusion. Neighbours lie within 0.45 Å of the sum of the two covalent radii. Charges and volumes are Bader's, and are null where the program warned of unstable basins at or beside the guest, and for Be, whose charges proved erratic. Moments are Hirshfeld's, and in a host that is otherwise no magnet a small one on the cell alone may be an artefact. atoms_near lists those within 3.6 Å of the guest, by their x, y and z from it in Å. band is at the one k-point, and gives each image's distance of the guest from its start in Å, and its energy in eV. Of the other bands, an unfinished one was usually stopped as too high, so its top is no saddle, and one to no well ends under 0.05 eV below its top. band's_warnings are the program's own codes. estimated_change_at_a_relaxed_volume_eV comes from the pressures and the bulk modulus, and isn't included in any value.", "lab_check": "This sort of host hasn't been checked. In metallic glasses, changes between guests in the main method's mean activation over the host's own atom missed those in measured activation energies of diffusion by 105% of their size.", "known_errors": "Sites differ, and one guest's barriers in one host scatter by a median 60% of their mean. A missed path leaves a barrier too high. Twice as many bowed paths from another seed moved 48 barriers by a mean of 0.000 eV (0.0% of their mean size). Going from the one k-point to the mesh moved 1309 barriers of voids and vacancies by a mean of 0.05 eV (5% of their mean size), and a 3×3×3 mesh then moved 16 voids' barriers by a mean of 0.02 eV (1% of their mean size). VASP's r²SCAN, on the same structures, differed from 23 barriers by a mean of 0.005 eV (0.5% of their mean size). The test of a top's order left 13 voids' barriers unchanged, 12 of them in metallic glasses. Three more, in trial cells of nitrides, gave no comparison, as the repeat found a lower start. No larger cell was tried.", "the_host": {"cells": "3 periodic cells with no surface, chosen from four or five for a low energy and no strong Bragg peak, though so small a cell can be partly ordered or demixed. Learned potentials quenched them from the melt (NEP89, under 1 GPa, at about 500 and 600 K/ps; PET-MAD-S 1.6 at about 200 K/ps), with springs to keep hot anions from pairing. The learned PET-MAD-S 1.6 annealed each briefly and kept whichever of 430 or more local disturbances, swaps of unlike atoms among them, lowered it, and r²SCAN relaxed it to about zero stress. Such a glass can still settle further, and a deposited film can be more porous, less pure or crystalline.", "atoms_in_a_cell": {"Al": 16, "N": 52, "Ta": 44}, "in_r²SCAN_without_spin": {"density_g_cm3": 11.05, "one_cell's_rough_bulk_modulus_GPa": 220, "states_at_the_Fermi_level_per_eV_and_atom": 0.23}}, "over_the_hops": {"on_Ta_sites": {"substitution_energy_eV": {"count": 4, "mean": {"r²SCAN": 2.51, "PBEsol": 2.69, "RPBE": 2.29}, "r²SCAN's_range": [2.04, 3.19], "r²SCAN's_standard_error": 0.24, "methods'_agreement_beyond_0.05_eV": {"on_each_member's_sign": {"agree": 4, "disagree": 0}, "on_each_pair's_order": {"agree": 6, "disagree": 0}}}, "binding_to_the_vacancy_eV": {"count": 3, "mean": {"r²SCAN": -0.41, "PBEsol": -0.23, "RPBE": -0.27}, "r²SCAN's_range": [-1.12, 0.11], "r²SCAN's_standard_error": 0.37, "methods'_agreement_beyond_0.05_eV": {"on_each_member's_sign": {"agree": 3, "disagree": 0}, "on_each_pair's_order": {"agree": 3, "disagree": 0}}}, "barrier_eV": {"count": 4, "mean": {"r²SCAN": 0.62, "PBEsol": 0.62, "RPBE": 0.63}, "r²SCAN's_range": [0.53, 0.75], "r²SCAN's_standard_error": 0.06, "methods'_agreement_beyond_0.05_eV": {"on_each_member's_sign": {"agree": 4, "disagree": 0}, "on_each_pair's_order": {"agree": 2, "disagree": 2, "too_close_to_tell": 2}}}, "activation_over_the_host's_own_atom_eV": {"count": 3, "mean": {"r²SCAN": -0.62, "PBEsol": -0.71, "RPBE": -0.66}, "r²SCAN's_range": [-1.67, 1.02], "r²SCAN's_standard_error": 0.83, "methods'_agreement_beyond_0.05_eV": {"on_each_member's_sign": {"agree": 3, "disagree": 0}, "on_each_pair's_order": {"agree": 3, "disagree": 0}}}}}, "hops": [{"hop": 1, "cell": 1, "between_sites_of": "Ta", "barrier_eV": {"r²SCAN": 0.53, "PBEsol": 0.73, "RPBE": 0.58}, "end_over_start_eV": {"r²SCAN": -0.82, "PBEsol": -0.58, "RPBE": -0.8}, "substitution_energy_eV": {"r²SCAN": 2.04, "PBEsol": 2.17, "RPBE": 1.95}, "binding_to_the_vacancy_eV": {"r²SCAN": -0.21, "PBEsol": -0.2, "RPBE": -0.15}, "activation_over_the_host's_own_atom_eV": {"r²SCAN": -1.22, "PBEsol": -1.03, "RPBE": -1.21}, "barrier_of_the_host's_own_atom_eV": {"r²SCAN": 1.95, "PBEsol": 1.96, "RPBE": 1.94}, "vacancy's_formation_energy_with_no_guest_eV": {"r²SCAN": 3.14, "PBEsol": 3.39, "RPBE": 2.72}, "log10_of_the_hop's_rate_per_s": {"100 °C": {"r²SCAN": 5.7, "PBEsol": 3.0, "RPBE": 5.0, "spread": 2.7}, "400 °C": {"r²SCAN": 9.2, "PBEsol": 7.7, "RPBE": 8.8, "spread": 1.5}}, "in_r²SCAN": {"with_no_vacancy": {"distance_from_the_site_Å": 0.5, "neighbours": {"N": {"count": 2, "shortest_Å": 2.45, "mean_Å": 2.49}, "Ta": {"count": 10, "shortest_Å": 2.84, "mean_Å": 3.07}}, "charge_e": -0.7, "volume_Å³": 20.9, "moment_μB": 0.0}, "at_the_start": {"neighbours": {"N": {"count": 2, "shortest_Å": 2.41, "mean_Å": 2.46}, "Ta": {"count": 9, "shortest_Å": 2.81, "mean_Å": 3.07}}, "charge_e": -0.57, "volume_Å³": 21.7, "moment_μB": 0.0, "atoms_near": "N 0.61 -0.69 -2.23; N -2.43 -0.03 0.66; N 1.90 -1.95 0.59; Ta -1.89 1.86 0.92; Ta 2.78 0.05 0.68; Ta 0.71 1.69 2.21; Ta 0.45 2.84 -0.39; Ta -1.52 -0.55 2.48; Ta 2.22 -1.69 -1.48; N 2.30 2.13 0.64; Al 0.51 0.94 -3.02; Ta -2.76 -1.78 -0.17; N -2.19 -1.45 -2.02; Ta 1.48 -1.40 2.72; N 0.36 0.10 3.39; Ta -0.66 -3.04 1.41; Ta -0.56 -2.20 -2.78; N 3.30 0.03 -1.42"}, "at_the_top": {"neighbours": {"Al": {"count": 1, "shortest_Å": 2.49, "mean_Å": 2.49}, "N": {"count": 2, "shortest_Å": 2.49, "mean_Å": 2.49}, "Ta": {"count": 5, "shortest_Å": 2.64, "mean_Å": 3.06}}, "charge_e": -0.57, "volume_Å³": 23.9, "moment_μB": 0.0, "atoms_near": "N 1.57 -1.36 -1.37; Al 1.51 0.38 -1.94; N -1.57 -0.70 1.81; N -1.32 -1.98 -0.95; Ta -1.11 1.22 2.05; Ta 1.23 2.21 0.81; N 0.01 0.95 -2.93; Ta -1.89 -2.40 0.90; Ta 0.31 -2.83 -1.76; N 2.72 1.61 -1.12; Ta -0.39 2.72 -2.13"}, "moving_most_across_the_top": "the guest", "at_the_end": {"neighbours": {"Al": {"count": 2, "shortest_Å": 2.85, "mean_Å": 2.91}, "Ta": {"count": 6, "shortest_Å": 2.79, "mean_Å": 2.87}}, "charge_e": -1.01, "volume_Å³": 23.7, "moment_μB": 0.0}, "jump_Å": 3.78, "neighbours_left_behind": 10, "other_atoms_that_moved_over_1_Å": [], "band": [[0.0, 0.0], [0.0, -0.01], [0.1, -0.05], [0.6, 0.23], [1.5, 0.58], [2.4, 0.12], [3.0, -0.33], [3.8, -0.78]], "band's_warnings": ["neb_end_point"], "other_bands'_tops_eV": ["0.79 (unfinished)"], "moved_with_spin": false, "rise_in_the_cell's_pressure_from_start_to_top_GPa": 1.05, "estimated_change_at_a_relaxed_volume_eV": {"barrier": -0.03}}, "notes_on_the_results": {"doubts": ["At the end, a host atom lies over 1 Å from its place in the hop of the host's own atom."]}}, {"hop": 2, "cell": 1, "between_sites_of": "Ta", "left_the_site": "With no vacancy beside it, the guest slid 1.6 Å off the site.", "doubts": ["At the start, the guest lies over 1 Å from its place in the hop of the host's own atom."], "barrier_eV": {"r²SCAN": 0.67, "PBEsol": 0.6, "RPBE": 0.69}, "end_over_start_eV": {"r²SCAN": -0.07, "PBEsol": -0.18, "RPBE": 0.01}, "substitution_energy_eV": {"r²SCAN": 2.45, "PBEsol": 2.73, "RPBE": 2.19}, "binding_to_the_vacancy_eV": {"r²SCAN": -1.12, "PBEsol": -0.87, "RPBE": -0.94}, "activation_over_the_host's_own_atom_eV": {"r²SCAN": 1.02, "PBEsol": 0.8, "RPBE": 0.9}, "barrier_of_the_host's_own_atom_eV": {"r²SCAN": 0.77, "PBEsol": 0.67, "RPBE": 0.74}, "vacancy's_formation_energy_with_no_guest_eV": {"r²SCAN": 3.38, "PBEsol": 4.07, "RPBE": 2.87}, "log10_of_the_hop's_rate_per_s": {"100 °C": {"r²SCAN": 3.8, "PBEsol": 4.7, "RPBE": 3.6, "spread": 1.1}, "400 °C": {"r²SCAN": 8.1, "PBEsol": 8.6, "RPBE": 8.0, "spread": 0.6}}, "in_r²SCAN": {"with_no_vacancy": {"distance_from_the_site_Å": 1.6, "neighbours": {"Al": {"count": 1, "shortest_Å": 2.51, "mean_Å": 2.51}, "N": {"count": 2, "shortest_Å": 2.23, "mean_Å": 2.28}, "Ta": {"count": 5, "shortest_Å": 2.56, "mean_Å": 2.83}}, "charge_e": -1.08, "volume_Å³": 22.7, "moment_μB": 0.0}, "at_the_start": {"neighbours": {"Al": {"count": 1, "shortest_Å": 2.56, "mean_Å": 2.56}, "N": {"count": 2, "shortest_Å": 2.09, "mean_Å": 2.11}, "Ta": {"count": 6, "shortest_Å": 2.69, "mean_Å": 3.07}}, "charge_e": -0.26, "volume_Å³": 20.3, "moment_μB": 0.0, "atoms_near": "N -0.30 -0.12 -2.06; N 0.35 0.35 2.07; Al 2.32 1.01 -0.36; Ta -0.27 -1.81 1.98; N 1.34 2.35 0.31; Ta -1.33 -1.91 -1.59; Ta 1.51 -1.16 -2.20; Al -1.03 1.54 -2.44; N -2.33 1.66 -1.13; N -2.58 0.52 1.80; Ta 2.64 -1.84 0.33; Ta -3.27 0.35 0.00; N 2.49 0.90 -2.27; Ta 1.22 2.32 2.32"}, "at_the_top": {"neighbours": {"Al": {"count": 2, "shortest_Å": 2.78, "mean_Å": 2.83}, "N": {"count": 4, "shortest_Å": 2.25, "mean_Å": 2.35}, "Ta": {"count": 5, "shortest_Å": 2.86, "mean_Å": 3.12}}, "charge_e": 0.23, "volume_Å³": 19.5, "moment_μB": 0.0, "atoms_near": "N 1.06 -0.55 1.90; N -1.66 0.76 -1.32; N 1.94 1.45 0.15; N 0.34 -1.00 -2.25; N -2.06 -0.35 1.60; Al -0.38 0.66 -2.68; Ta -2.81 -0.50 -0.23; Al 2.83 0.03 -0.50; Ta 0.51 -2.56 1.66; Ta -0.67 -0.29 3.06; Ta 1.89 1.44 2.19; Ta -0.65 -2.71 -1.71; N -1.23 2.72 1.69; N 0.51 2.19 -2.74"}, "moving_most_across_the_top": "the guest", "at_the_end": {"neighbours": {"N": {"count": 3, "shortest_Å": 2.13, "mean_Å": 2.22}, "Ta": {"count": 4, "shortest_Å": 2.78, "mean_Å": 3.02}}, "charge_e": 0.3, "volume_Å³": 18.8, "moment_μB": 0.0}, "jump_Å": 2.85, "neighbours_left_behind": 8, "other_atoms_that_moved_over_1_Å": [], "band": [[0.0, 0.0], [0.3, 0.14], [0.7, 0.52], [1.1, 0.77], [1.4, 0.7], [1.8, 0.55], [2.1, 0.3], [2.4, 0.2], [2.6, 0.07], [2.8, -0.04], [2.9, -0.05]], "moved_with_spin": false, "rise_in_the_cell's_pressure_from_start_to_top_GPa": -0.64, "estimated_change_at_a_relaxed_volume_eV": {"barrier": 0.05}}}, {"hop": 3, "cell": 2, "between_sites_of": "Ta", "no_binding": "The guest's places with and without the vacancy are 1.1 Å apart, so the difference between two sites might count as binding.", "doubts": ["Some of these results are doubtful; see the notes after them."], "barrier_eV": {"r²SCAN": 0.75, "PBEsol": 0.66, "RPBE": 0.66}, "end_over_start_eV": {"r²SCAN": 0.23, "PBEsol": 0.11, "RPBE": 0.2}, "substitution_energy_eV": {"r²SCAN": 2.36, "PBEsol": 2.58, "RPBE": 2.03}, "barrier_of_the_host's_own_atom_eV": {"r²SCAN": 1.05, "PBEsol": 1.41, "RPBE": 1.13}, "vacancy's_formation_energy_with_no_guest_eV": {"r²SCAN": 2.57, "PBEsol": 2.83, "RPBE": 1.99}, "log10_of_the_hop's_rate_per_s": {"100 °C": {"r²SCAN": 2.7, "PBEsol": 4.0, "RPBE": 3.9, "spread": 1.3}, "400 °C": {"r²SCAN": 7.5, "PBEsol": 8.2, "RPBE": 8.2, "spread": 0.7}}, "in_r²SCAN": {"with_no_vacancy": {"distance_from_the_site_Å": 0.9, "neighbours": {"N": {"count": 2, "shortest_Å": 2.08, "mean_Å": 2.12}, "Ta": {"count": 5, "shortest_Å": 2.71, "mean_Å": 3.05}}, "charge_e": null, "moment_μB": 0.0}, "at_the_start": {"neighbours": {"N": {"count": 3, "shortest_Å": 2.0, "mean_Å": 2.17}, "Ta": {"count": 3, "shortest_Å": 2.86, "mean_Å": 3.18}}, "charge_e": 0.27, "volume_Å³": 22.1, "moment_μB": 0.0, "atoms_near": "N 1.57 -1.03 0.70; N -1.59 0.99 -0.94; N -0.22 1.62 1.79; Ta -1.22 -0.06 -2.59; Al 0.82 -2.71 1.10; Al -3.14 0.31 -0.20; N 0.78 -0.20 -3.09; N 0.67 3.02 -1.23; Ta 0.73 3.11 0.95; Ta -1.24 0.73 3.03; N -1.19 -2.18 -2.32; Al -2.07 -2.77 -0.71; N -0.96 -3.33 0.77; Ta -1.38 3.01 -1.40; N -3.14 0.48 1.68"}, "at_the_top": {"neighbours": {"N": {"count": 3, "shortest_Å": 1.98, "mean_Å": 2.21}, "Ta": {"count": 4, "shortest_Å": 2.71, "mean_Å": 2.96}}, "charge_e": 0.2, "volume_Å³": 20.8, "moment_μB": 0.0, "atoms_near": "N -0.11 -1.95 0.34; N -1.93 0.72 0.95; N 0.67 1.90 1.25; Ta -1.09 2.45 0.38; Ta 1.66 -2.29 -0.27; N 1.27 0.81 -2.43; N 2.80 -0.50 0.76; Ta 2.75 0.59 -0.96; N -1.06 2.35 -1.80; Ta 0.99 -1.29 -2.87; Ta 2.54 1.18 2.21"}, "moving_most_across_the_top": "the guest", "at_the_end": {"neighbours": {"N": {"count": 3, "shortest_Å": 1.98, "mean_Å": 2.17}, "Ta": {"count": 4, "shortest_Å": 2.74, "mean_Å": 2.95}}, "charge_e": 0.28, "volume_Å³": 20.6, "moment_μB": 0.0}, "jump_Å": 2.33, "neighbours_left_behind": 3, "other_atoms_that_moved_over_1_Å": [], "band": [[0.0, 0.0], [0.3, 0.14], [0.7, 0.37], [1.0, 0.3], [1.0, 0.33], [1.3, 0.27], [1.6, 0.16], [1.7, 0.34], [1.9, 0.73], [2.2, 0.34], [2.3, 0.21]], "moved_with_spin": false, "rise_in_the_cell's_pressure_from_start_to_top_GPa": 0.18, "estimated_change_at_a_relaxed_volume_eV": {"barrier": 0.0}}, "notes_on_the_results": {"doubts": ["At the end, the guest lies over 1 Å from its place in the hop of the host's own atom."]}}, {"hop": 4, "cell": 3, "between_sites_of": "Ta", "left_the_site": "With no vacancy beside it, the guest slid 1.2 Å off the site.", "doubts": ["At the start, the guest lies over 1 Å from its place in the hop of the host's own atom.", "Some of these results are doubtful; see the notes after them."], "barrier_eV": {"r²SCAN": 0.53, "PBEsol": 0.48, "RPBE": 0.58}, "end_over_start_eV": {"r²SCAN": -0.77, "PBEsol": -0.73, "RPBE": -0.72}, "substitution_energy_eV": {"r²SCAN": 3.19, "PBEsol": 3.28, "RPBE": 2.97}, "binding_to_the_vacancy_eV": {"r²SCAN": 0.11, "PBEsol": 0.37, "RPBE": 0.27}, "activation_over_the_host's_own_atom_eV": {"r²SCAN": -1.67, "PBEsol": -1.9, "RPBE": -1.65}, "barrier_of_the_host's_own_atom_eV": {"r²SCAN": 2.09, "PBEsol": 2.01, "RPBE": 1.96}, "vacancy's_formation_energy_with_no_guest_eV": {"r²SCAN": 1.34, "PBEsol": 1.52, "RPBE": 1.1}, "log10_of_the_hop's_rate_per_s": {"100 °C": {"r²SCAN": 5.8, "PBEsol": 6.4, "RPBE": 5.1, "spread": 1.3}, "400 °C": {"r²SCAN": 9.2, "PBEsol": 9.5, "RPBE": 8.8, "spread": 0.7}}, "in_r²SCAN": {"with_no_vacancy": {"distance_from_the_site_Å": 1.2, "neighbours": {"Al": {"count": 1, "shortest_Å": 2.47, "mean_Å": 2.47}, "N": {"count": 2, "shortest_Å": 2.16, "mean_Å": 2.18}, "Ta": {"count": 5, "shortest_Å": 2.63, "mean_Å": 2.86}}, "charge_e": -0.72, "volume_Å³": 22.1, "moment_μB": 0.0}, "at_the_start": {"neighbours": {"Al": {"count": 1, "shortest_Å": 2.5, "mean_Å": 2.5}, "N": {"count": 2, "shortest_Å": 2.13, "mean_Å": 2.28}, "Ta": {"count": 5, "shortest_Å": 2.69, "mean_Å": 2.9}}, "charge_e": -0.75, "volume_Å³": 23.6, "moment_μB": 0.0, "atoms_near": "N -1.70 -1.09 -0.69; N 0.00 2.43 0.07; Al -0.57 -1.59 1.85; Ta 2.48 -0.35 1.00; Ta -1.88 2.10 -0.38; Ta 1.66 2.05 1.13; Ta -0.53 -2.68 -0.99; N 0.30 -1.71 -2.54; Ta 2.20 -1.31 -1.86; N 1.60 0.62 -2.82; N -3.21 0.79 0.63; N -0.07 -3.24 1.01; N -0.16 -0.70 3.40"}, "at_the_top": {"neighbours": {"N": {"count": 2, "shortest_Å": 2.18, "mean_Å": 2.26}, "Ta": {"count": 7, "shortest_Å": 2.74, "mean_Å": 3.01}}, "charge_e": -0.36, "volume_Å³": 21.6, "moment_μB": 0.0, "atoms_near": "N -0.78 1.72 1.08; N 0.97 -0.10 -2.14; Ta 0.97 1.42 2.13; Ta 1.76 -1.02 1.88; Ta 1.57 -2.04 -1.03; N -2.02 -1.72 0.81; Ta 2.65 0.55 -1.02; N -0.40 -2.36 -1.68; Ta -2.63 1.34 0.48; N 2.42 2.14 0.47; N 3.22 -0.80 0.46; Ta -0.42 -1.14 -3.25; Ta -1.15 -3.28 -0.09"}, "moving_most_across_the_top": "the guest", "at_the_end": {"neighbours": {"Al": {"count": 2, "shortest_Å": 2.49, "mean_Å": 2.5}, "N": {"count": 1, "shortest_Å": 2.46, "mean_Å": 2.46}, "Ta": {"count": 6, "shortest_Å": 2.85, "mean_Å": 3.07}}, "charge_e": -1.59, "volume_Å³": 26.1, "moment_μB": 0.0}, "jump_Å": 3.67, "neighbours_left_behind": 5, "other_atoms_that_moved_over_1_Å": [], "band": [[0.0, 0.0], [1.3, 0.53], [2.2, -0.19], [3.2, -0.6], [3.6, -0.61], [3.5, -0.76], [3.4, -1.64], [3.3, -1.87], [3.4, -1.03], [3.5, -0.78], [3.7, -0.72]], "band's_warnings": ["neb_end_point"], "other_bands'_tops_eV": ["0.53"], "moved_with_spin": false, "rise_in_the_cell's_pressure_from_start_to_top_GPa": -0.22, "estimated_change_at_a_relaxed_volume_eV": {"barrier": 0.0}}, "notes_on_the_results": {"doubts": ["Between its ends the band dips 1.1 eV below both, so the barrier isn't that of leaving the lowest state on the way."]}}], "run_times": ["r²SCAN relaxations and elastic bands in our DFT code, for a hop into a vacancy, 4 runs (111 atoms): 35 to 70 s each on one H200.", "searches for lower electronic states, and single points in r²SCAN, PBEsol and RPBE, in our DFT code, 7 runs (111 to 112 atoms): 40 to 117 s each on one H200.", "a search for paths on the learned potential PET-MAD-S 1.6, 4 runs (111 atoms): 508 to 900 s each on 4 vCPUs (AMD EPYC).", "r²SCAN relaxations and elastic bands in our DFT code, for a hop into a vacancy, 4 runs (111 atoms): 41 to 214 s each on one H100.", "searches for lower electronic states, and single points in r²SCAN, PBEsol and RPBE, in our DFT code, 8 runs (111 to 112 atoms): 39 to 117 s each on one H100.", "r²SCAN relaxations in our DFT code, of a guest on the host's site, 4 runs (112 atoms): 226 to 392 s each on 8 vCPUs (AMD EPYC 9755).", "r²SCAN relaxation of an element's crystal in our DFT code, 2 runs (1 atoms): 7 to 11 s each on 8 vCPUs (AMD EPYC).", "PBEsol relaxation of an element's crystal in our DFT code, 2 runs (1 atoms): 7 to 8 s each on 8 vCPUs (AMD EPYC).", "RPBE relaxation of an element's crystal in our DFT code, 2 runs (1 atoms): 7 to 9 s each on 8 vCPUs (AMD EPYC)."]}